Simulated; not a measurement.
{"formula": "Y12Co5Te", "space_group": "Immm", "property": "plasma frequency and Fermi velocity", "method": {"name": "r²SCAN", "program": "The DFT code and BoltzTraP2 26.3.1", "known_error": "In our tests on 28 metals, its plasma frequencies missed the measured ones by 13% in the median and were mostly too high, most of all in the magnets Fe and FeSn, at 1.7 and 2.6 times the measured."}, "notes": ["BoltzTraP2 interpolated the bands from 591 irreducible k-points. The sums over the Fermi surface are at 300 K, without spin–orbit coupling. The plasma frequency is Drude's, unscreened. All electrons are taken to have one mean free path λ, which isn't calculated. Correlations that make electrons heavier are left out.", "These are the figures of the magnetic order that is given, and can change much with that order.", "The remaining notes are on the crystal's structure and ground state.", "r²SCAN can give a metal moments that are too large, or that the real one lacks, and can choose the wrong order."], "caution": "The crystal's structure or ground state is in some doubt; see the notes after the results.", "values": {"plasma_frequency_eV": 1.41, "rms_fermi_velocity_1e5_m_per_s": 1.98, "resistivity_times_mean_free_path_1e-16_ohm_m2": 55.7, "lowest_plasma_frequency_eV": 0.98, "highest_plasma_frequency_eV": 1.78, "resistivity_times_mean_free_path_along_best_axis_1e-16_ohm_m2": 39.1, "resistivity_times_mean_free_path_along_worst_axis_1e-16_ohm_m2": 93.2, "spin_polarisation_of_current_percent": 3}, "structure": {"cell": {"a": 9.483, "b": 9.558, "c": 9.962}, "sites": [["Y", "8l", 0, 0.1988, 0.2111], ["Y", "8m", 0.3095, 0, 0.3098], ["Y", "8n", 0.2833, 0.1795, 0], ["Co", "2a", 0, 0, 0], ["Co", "4g", 0, 0.3824, 0], ["Co", "4j", 0.5, 0, 0.1084], ["Te", "2c", 0.5, 0.5, 0]], "relaxed_in": "r²SCAN", "starting_structure": "a calculated one from the Alexandria database"}, "ground_state": {"method": "r²SCAN", "program": "dft", "energy_above_hull_meV_per_atom": 14, "magnetic_order": "ferrimagnetic", "kind_of_order_is_decided_in_this_method": false}, "notes_on_the_results": {"notes": ["The plasma frequency is 1.78 eV along c, 1.34 along b and 0.98 along a, with a root mean square of 1.41.", "The resistivity times λ is 39.1 × 10⁻¹⁶ Ω m² along c, 56.9 along b and 93.2 along a, with a harmonic mean of 55.7.", "The mean plasma frequency is 1.01 eV for the majority spin and 0.98 eV for the minority spin, which add in squares. In these sums the two spins have 0.31 and 0.17 states per eV and atom, with root-mean-square velocities of 1.78 and 2.30 × 10⁵ m/s. With one relaxation time, the current's spin polarisation is 3%, in favour of the majority spin.", "The remaining notes are on the crystal's structure and ground state.", "The magnetic order is undecided, since the lowest states are too close to rank with confidence."]}, "run_times": {"this_property": ["r²SCAN single point with band energies, 8 runs (18 atoms, 192 k-points, spin-polarised): from 59 s (bands at 38 k-points) to 2.7 min (bands at 320 k-points) on 16 vCPUs (AMD EPYC), summing to 13 min.", "BoltzTraP2, band interpolation and Boltzmann transport, 4 runs (18 atoms, 20 bands): from 4 s (38 irreducible k-points) to 5 s (591 irreducible k-points) on 4 vCPUs (Intel Xeon), summing to 17 s.", "Together these used 3.6 vCPU-hours."]}}